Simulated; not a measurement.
{"formula": "CoAs3", "space_group": "Im-3", "property": "the electronic and static permittivities, Born charges and optical vibrations at Γ", "method": {"name": "the dielectric response, starting from the crystal as relaxed in r²SCANh", "program": "our DFT code", "as_run": ["Our DFT code calculated the response to a field and the vibrations at Γ by perturbation theory in r²SCANh, for the relaxed crystal. The force constants come from a coarser k-mesh than usual, and are corrected by the change that r²SCAN shows between the two."], "in_general": "Perturbation theory gives the electronic permittivity and, except in most magnets, the Born charges. Where it can't take the ground state's functional, another stands in. Harmonic vibrations give the ions' part. Against measurements, r²SCAN's electronic permittivity was typically 5% off (HSE06's 2%), at worst 31% high or 66% low, and the top frequency 3%. Across 120 crystals, r²SCAN's static permittivity was typically 4% off below 20, and 21% above. Our DFT code gives the electrons' response and force constants. A repeat uses VASP. Our own scripts take slopes where runs give only forces or Berry phases, impose symmetry and sum rules, find the modes, and apply Gonze and Lee's formulas."}, "notes": ["Our DFT code calculated the response to a field and the vibrations at Γ by perturbation theory in r²SCANh, for the relaxed crystal. The force constants come from a coarser k-mesh than usual, and are corrected by the change that r²SCAN shows between the two."], "caution": "Some of these results are doubtful; see the notes after them.", "values": {"electronic_permittivity": null, "static_permittivity": null, "refractive_index": null, "birefringence": null, "lowest_optical_vibration_at_Γ_in_cm⁻¹": null, "highest_vibration_at_Γ_without_the_longitudinal_shift_in_cm⁻¹": null, "highest_vibration_at_Γ_with_the_longitudinal_shift_in_cm⁻¹": null}, "structure": {"cell": {"a": 8.172}, "sites": [["Co", "8c", 0.25, 0.25, 0.25], ["As", "24g", 0, 0.1502, 0.3425]], "relaxed_in": "r²SCANh", "starting_structure": "a measured one from the Crystallography Open Database"}, "notes_on_the_results": {"notes": ["This tool's values are printed only as calculated, and are too unsure to count as results. The response to a field didn't converge with the k-points of our usual mesh, and no finer one was run.", "Electronic permittivity ε∞, with the ions held: 16.94. Well below the gap and above the vibrations, the mean gives a refractive index of 4.116.", "Born charges in e, as means over directions: Co −4.40, As +1.47 (principal values +0.79, +1.44 and +2.18).", "Static permittivity, with the ions free and the cell held: 21.1. Of the 4.12 that the ions add to the mean, 1.61 comes from the vibration at 300 cm⁻¹ (kinetic energy 79% Co and 21% As), 1.12 from that at 172 cm⁻¹ (86% As and 14% Co) and 1.04 from that at 331 cm⁻¹ (74% Co and 26% As). The polar vibrations' mean frequency, weighted by what each adds and taken over inverse squares, is 240 cm⁻¹. That leaves out those under 172 cm⁻¹, which together add only 0.07.", "Optical vibrations at Γ, without the longitudinal shift, run from 128 to 331 cm⁻¹, and number 45. The lowest one's kinetic energy is 98% As, and the highest one's 74% Co and 26% As. With the field that a long polar wave brings, the highest frequency in any direction is 346 cm⁻¹."], "on_the_method": {"caveats": ["This tool's values are printed only as calculated, and are too unsure to count as results."]}}, "run_times": {"this_calculation": ["Our DFT code, r²SCANh DFPT Γ-point phonons with their ground state (16 atoms, 3×3×3 k-mesh): 7.1 min on 32 vCPUs (Intel Xeon).", "Our DFT code, r²SCAN DFPT Γ-point phonons with their ground state, 2 runs (16 atoms): 95 s (3×3×3 k-mesh) and 15 min (6×6×6 k-mesh) on 16 vCPUs (AMD EPYC).", "Our DFT code, r²SCANh single point (16 atoms, 3×3×3 k-mesh): 25 s on 16 vCPUs (AMD EPYC).", "Our DFT code, r²SCANh DFPT permittivity and Born charges with their ground state (16 atoms, 3×3×3 k-mesh): 1.8 min on 32 vCPUs (AMD EPYC).", "Together these used 9.2 vCPU-hours."]}}